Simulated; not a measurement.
{"formula": "SrSn(PO4)2", "space_group": "C2/m", "property": "elastic stiffness", "method": {"name": "r²SCAN, from the stresses under strains of about 1% with the atoms relaxed, at 0 K", "program": "dft", "known_error": "In our tests of r²SCAN on semiconductors and insulators without moments, the bulk modulus was typically 6% from the measured one (167 crystals), and the shear modulus 4%, mostly too high (57)."}, "notes": ["The constants are the independent ones, in Voigt's notation, with x along a and y in the plane of a and b.", "The first three moduli are a polycrystal's, as Hill's means of Reuss's and Voigt's bounds, and they give the sound speeds and the Debye temperature. The hydrostatic bulk modulus is a single crystal's, in the limit of zero pressure. The minimum conductivity is Cahill's estimate of what vibrations alone would carry in the same solid fully disordered, at high temperature, and isn't the crystal's.", "An elastically stable crystal can still have unstable vibrations.", "The values leave out spin–orbit coupling.", "The remaining notes are on the crystal's structure and ground state.", "The gap in r²SCAN is typically 20 to 30% too narrow, by our tests."], "values": {"bulk_modulus_GPa": 73.5, "shear_modulus_GPa": 46.9, "young_modulus_GPa": 116, "poisson_ratio": 0.24, "elastically_stable": true, "elastic_constants_GPa": {"C11": 107, "C12": 50.4, "C13": 26.8, "C22": 224, "C23": 64.6, "C33": 132, "C44": 56.0, "C55": 40.9, "C66": 44.3, "C15": -18.2, "C25": -19.1, "C35": -14.8, "C46": -15.2}, "density_g_per_cm3": 4.12, "hydrostatic_bulk_modulus_GPa": 64.0, "bulk_modulus_bounds_GPa": [64.0, 82.9], "shear_modulus_bounds_GPa": [44.3, 49.6], "universal_anisotropy_index": 0.91, "bulk_over_shear_modulus": 1.56, "young_moduli_along_x_y_z_GPa": [90.3, 178, 110], "linear_compressibilities_along_x_y_z_per_TPa": [8.26, 1.45, 5.94], "longitudinal_sound_speed_km_per_s": 5.75, "transverse_sound_speed_km_per_s": 3.38, "mean_sound_speed_km_per_s": 3.74, "debye_temperature_K": 470, "minimum_lattice_thermal_conductivity_W_per_m_K": 1.2}, "measured": ["Measured on SrSn(PO4)2 (C2/c): density 4.146 g/cm³ (single crystal, 298 K, X-ray density, single-crystal X-ray diffraction)."], "structure": {"cell": {"a": 8.074, "b": 5.26, "c": 7.539, "beta": 93.51}, "sites": [["Sr", "2a", 0, 0, 0], ["Sn", "2c", 0, 0, 0.5], ["P", "4i", 0.3685, 0, 0.7183], ["O", "4i", 0.2453, 0, 0.5559], ["O", "4i", 0.2996, 0, 0.8993], ["O", "8j", 0.0204, 0.2591, 0.2977]], "relaxed_in": "r²SCAN", "starting_structure": "a calculated one from the Open Quantum Materials Database"}, "ground_state": {"method": "r²SCAN", "program": "dft", "energy_above_hull_meV_per_atom": 0, "magnetic_order": "none"}, "run_times": {"this_property": ["r²SCAN relaxation in a fixed cell for the elastic constants, 9 runs (12 atoms, 128 k-points): from 9 s to 19 s (both of those: 6 steps) on 16 vCPUs (AMD EPYC), summing to 1.9 min."]}}